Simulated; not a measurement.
{"material": "TiAl(101) on NiSi(011) (MnP structure)", "family": "metal films on ceramics with which they would react", "design": {"metal": "TiAl(101)", "substrate": "NiSi(011)"}, "interface": "TiAl(101) on NiSi(011) (MnP structure)", "metal_structure": "L1₀", "model": "A clean film on a clean face, at 0 K. It is strained to a common cell with at least six of its atoms to a layer, and never to a smaller one or a multiple of that, even where the two lattices match, so it usually meets the face at many different sites. The work of adhesion is the work to part them, or twice the metal's surface energy if that is less. The contact angle follows from it by the Young–Dupré equation.", "method": "r²SCAN+rVV10 with PAW at 450 eV, in the DFT code. The learned potential PET-MAD searched for the face's reconstruction and the film's placing, and DFT relaxed the lowest that it found, with the ceramic's lower half held and the film's outer layers rigid. There is no dipole correction. Each material's crystal and surface energy, and an insulator's band edges, were calculated once beforehand, and aren't among this design's timed runs.", "check_against_measurements": {"summary": "This method failed its check. On 45 pairs that would react, changes in the work of adhesion were 1.3 J/m² from those of liquid drops, mostly read at second hand, where 0.45 was allowed and predicting none gives 0.94. Under half of the large changes had the right sign. The drops' works were divided by 0.78, for temperature. A real drop lies on the products of its reaction, while this film lies on the unreacted crystal. The angle was not scored, and the height and any barrier are unchecked.", "properties": {}}, "warnings": ["The film is perfectly ordered, and none of its elements is let gather at a face. Its contact angle is only formal."], "work_of_adhesion_J_per_m2": 3.15, "work_to_part_J_per_m2": 3.15, "work_to_part_before_sides_relax_J_per_m2": 3.55, "work_to_part_by_PET_MAD_J_per_m2": 2.72, "given_back_as_sides_relax_J_per_m2": {"film": 0.2, "ceramic": 0.2}, "contact_angle_degrees": 57, "metal_surface_energy_J_per_m2": 2.05, "ceramic_surface_energy_mean_of_both_faces_J_per_m2": 1.97, "first_layer_above_highest_ceramic_atom_angstrom": 1.87, "first_layer_to_nearest_ceramic_atom": {"Al–Si": {"least_angstrom": 2.67, "mean_angstrom": 2.83, "film_atoms": 7, "film_atoms_near_the_least": 7, "near_means_within_angstrom": 0.35}, "Al–Ni": {"least_angstrom": 2.57, "mean_angstrom": 2.75, "film_atoms": 7, "film_atoms_near_the_least": 6, "near_means_within_angstrom": 0.35}, "Ti–Si": {"least_angstrom": 2.35, "mean_angstrom": 2.41, "film_atoms": 7, "film_atoms_near_the_least": 7, "near_means_within_angstrom": 0.35}, "Ti–Ni": {"least_angstrom": 2.88, "mean_angstrom": 3.0, "film_atoms": 7, "film_atoms_near_the_least": 7, "near_means_within_angstrom": 0.35}}, "in_the_top_angstrom_of_a_cell_of_the_bare_face": "2 Si and 4 Ni", "area_angstrom2": 99.2, "film_principal_strains": [0.0352, -0.0111], "angle_as_laid_between_film_shortest_in_plane_bond_and_face_shortest_repeat_degrees": 90.0, "k_mesh": [5, 2, 1], "crystals": ["NiSi is indexed in Pnma, with a = 5.106 Å, b = 3.337 Å, c = 5.549 Å, as DFT relaxed it. It started from the Crystallography Open Database's entry 2300558, which PET-MAD relaxed first.", "TiAl is indexed in P4/mmm, with a = 2.806 Å, c = 4.057 Å, as DFT relaxed it. It started from the Materials Project's entry mp-1953, which PET-MAD relaxed first."], "structure_relaxed_by_PET_MAD": {"cell_angstrom": [[5.106, 0.0, 0.0], [0.0, 19.424, 0.0], [0.0, 0.0, 27.132]], "elements": ["Si", "Si", "Si", "Si", "Si", "Si", "Ni", "Ni", "Ni", "Ni", "Ni", "Ni", "Ni", "Ni", "Ni", "Ni", "Ni", "Ni", "Si", "Si", "Si", "Si", "Si", "Si", "Si", "Si", "Si", "Si", "Si", "Si", "Ni", "Ni", "Ni", "Ni", "Ni", "Ni", "Ni", "Ni", "Ni", "Ni", "Ni", "Ni", "Si", "Si", "Si", "Si", "Si", "Si", "Si", "Si", "Si", "Si", "Si", "Si", "Ni", "Ni", "Ni", "Ni", "Ni", "Ni", "Ni", "Ni", "Ni", "Ni", "Ni", "Ni", "Si", "Si", "Si", "Si", "Si", "Si", "Ti", "Ti", "Ti", "Ti", "Ti", "Ti", "Ti", "Al", "Al", "Al", "Al", "Al", "Al", "Al", "Ti", "Ti", "Ti", "Ti", "Ti", "Ti", "Ti", "Al", "Al", "Al", "Al", "Al", "Al", "Al", "Ti", "Ti", "Ti", "Ti", "Ti", "Ti", "Ti", "Al", "Al", "Al", "Al", "Al", "Al", "Al", "Ti", "Ti", "Ti", "Ti", "Ti", "Ti", "Ti", "Al", "Al", "Al", "Al", "Al", "Al", "Al"], "positions_angstrom": [[3.425, 2.811, 5.5], [3.425, 9.286, 5.5], [3.425, 15.76, 5.5], [4.239, 6.049, 5.501], [4.239, 12.524, 5.501], [4.239, 18.999, 5.501], [0.003, 1.52, 6.281], [0.003, 7.994, 6.281], [0.003, 14.469, 6.281], [2.553, 4.756, 6.278], [2.553, 11.231, 6.278], [2.553, 17.706, 6.278], [5.042, 4.122, 6.485], [5.042, 10.596, 6.485], [5.042, 17.071, 6.485], [2.62, 0.884, 6.486], [2.62, 7.359, 6.486], [2.62, 13.834, 6.486], [0.93, 6.051, 7.211], [0.93, 12.526, 7.211], [0.93, 19.001, 7.211], [1.627, 2.815, 7.211], [1.627, 9.289, 7.211], [1.627, 15.764, 7.211], [3.5, 4.282, 8.248], [3.5, 10.757, 8.248], [3.5, 17.232, 8.248], [4.16, 1.044, 8.248], [4.16, 7.519, 8.248], [4.16, 13.994, 8.248], [0.041, 2.973, 8.989], [0.041, 9.448, 8.989], [0.041, 15.923, 8.989], [2.513, 6.211, 8.989], [2.513, 12.686, 8.989], [2.513, 19.161, 8.989], [5.083, 5.645, 9.332], [5.089, 12.117, 9.324], [5.074, 18.622, 9.357], [2.578, 2.417, 9.338], [2.58, 8.891, 9.312], [2.578, 15.372, 9.354], [0.961, 1.118, 10.204], [0.929, 7.578, 10.116], [0.939, 14.031, 10.138], [1.602, 4.339, 10.201], [1.626, 10.801, 10.135], [1.609, 17.302, 10.121], [4.051, 2.736, 11.137], [4.194, 9.241, 11.045], [4.208, 15.584, 11.049], [3.521, 5.986, 11.069], [3.495, 12.414, 11.045], [3.489, 18.914, 11.086], [0.013, 4.711, 11.993], [0.057, 11.183, 11.885], [0.018, 17.529, 11.908], [2.499, 1.382, 12.215], [2.52, 7.989, 11.805], [2.532, 14.331, 11.89], [2.529, 4.069, 12.328], [2.644, 10.499, 12.198], [2.654, 16.845, 12.124], [5.053, 0.7, 12.229], [5.07, 7.323, 12.203], [5.038, 13.678, 12.223], [0.703, 2.741, 12.781], [0.821, 9.328, 12.775], [0.866, 15.604, 12.775], [1.8, 6.166, 12.741], [1.76, 12.458, 12.796], [1.723, 18.73, 12.746], [6.443, 19.635, 14.92], [6.68, 22.206, 14.998], [6.421, 24.778, 14.911], [6.599, 27.524, 14.748], [6.508, 30.413, 14.768], [6.477, 33.389, 14.761], [6.557, 36.314, 14.778], [3.973, 18.111, 14.347], [3.963, 20.853, 14.484], [3.964, 23.563, 14.476], [4.0, 26.298, 14.568], [3.964, 29.094, 14.572], [3.979, 31.909, 14.481], [3.926, 34.73, 14.443], [3.245, 19.44, 16.933], [3.263, 22.192, 17.0], [3.214, 24.949, 16.958], [3.181, 27.732, 16.958], [3.207, 30.53, 16.938], [3.21, 33.33, 16.912], [3.223, 36.108, 16.921], [5.751, 18.068, 17.091], [5.749, 20.83, 17.16], [5.743, 23.578, 17.16], [5.712, 26.346, 17.072], [5.714, 29.102, 17.021], [5.73, 31.919, 17.01], [5.731, 34.73, 17.022], [4.792, 19.431, 19.325], [4.792, 22.206, 19.325], [4.792, 24.98, 19.325], [4.792, 27.755, 19.325], [4.792, 30.53, 19.325], [4.792, 33.305, 19.325], [4.792, 36.08, 19.325], [7.345, 18.043, 19.325], [7.345, 20.818, 19.325], [7.345, 23.593, 19.325], [7.345, 26.368, 19.325], [7.345, 29.143, 19.325], [7.345, 31.918, 19.325], [7.345, 34.693, 19.325], [6.444, 19.431, 21.632], [6.444, 22.206, 21.632], [6.444, 24.98, 21.632], [6.444, 27.755, 21.632], [6.444, 30.53, 21.632], [6.444, 33.305, 21.632], [6.444, 36.08, 21.632], [3.891, 18.043, 21.632], [3.891, 20.818, 21.632], [3.891, 23.593, 21.632], [3.891, 26.368, 21.632], [3.891, 29.143, 21.632], [3.891, 31.918, 21.632], [3.891, 34.693, 21.632]]}, "structure_relaxed_by_DFT": {"cell_angstrom": [[5.106, 0.0, 0.0], [0.0, 19.424, 0.0], [0.0, 0.0, 27.132]], "elements": ["Si", "Si", "Si", "Si", "Si", "Si", "Ni", "Ni", "Ni", "Ni", "Ni", "Ni", "Ni", "Ni", "Ni", "Ni", "Ni", "Ni", "Si", "Si", "Si", "Si", "Si", "Si", "Si", "Si", "Si", "Si", "Si", "Si", "Ni", "Ni", "Ni", "Ni", "Ni", "Ni", "Ni", "Ni", "Ni", "Ni", "Ni", "Ni", "Si", "Si", "Si", "Si", "Si", "Si", "Si", "Si", "Si", "Si", "Si", "Si", "Ni", "Ni", "Ni", "Ni", "Ni", "Ni", "Ni", "Ni", "Ni", "Ni", "Ni", "Ni", "Si", "Si", "Si", "Si", "Si", "Si", "Ti", "Ti", "Ti", "Ti", "Ti", "Ti", "Ti", "Al", "Al", "Al", "Al", "Al", "Al", "Al", "Ti", "Ti", "Ti", "Ti", "Ti", "Ti", "Ti", "Al", "Al", "Al", "Al", "Al", "Al", "Al", "Ti", "Ti", "Ti", "Ti", "Ti", "Ti", "Ti", "Al", "Al", "Al", "Al", "Al", "Al", "Al", "Ti", "Ti", "Ti", "Ti", "Ti", "Ti", "Ti", "Al", "Al", "Al", "Al", "Al", "Al", "Al"], "positions_angstrom": [[3.425, 2.811, 5.5], [3.425, 9.286, 5.5], [3.425, 15.76, 5.5], [4.239, 6.049, 5.501], [4.239, 12.524, 5.501], [4.239, 18.999, 5.501], [0.003, 1.52, 6.281], [0.003, 7.994, 6.281], [0.003, 14.469, 6.281], [2.553, 4.756, 6.278], [2.553, 11.231, 6.278], [2.553, 17.706, 6.278], [5.042, 4.122, 6.485], [5.042, 10.596, 6.485], [5.042, 17.071, 6.485], [2.62, 0.884, 6.486], [2.62, 7.359, 6.486], [2.62, 13.834, 6.486], [0.93, 6.051, 7.211], [0.93, 12.526, 7.211], [0.93, 19.001, 7.211], [1.627, 2.815, 7.211], [1.627, 9.289, 7.211], [1.627, 15.764, 7.211], [3.5, 4.282, 8.248], [3.5, 10.757, 8.248], [3.5, 17.232, 8.248], [4.16, 1.044, 8.248], [4.16, 7.519, 8.248], [4.16, 13.994, 8.248], [0.041, 2.973, 8.989], [0.041, 9.448, 8.989], [0.041, 15.923, 8.989], [2.513, 6.211, 8.989], [2.513, 12.686, 8.989], [2.513, 19.161, 8.989], [5.078, 5.634, 9.317], [5.081, 12.111, 9.318], [5.069, 18.611, 9.355], [2.579, 2.41, 9.338], [2.584, 8.885, 9.314], [2.582, 15.36, 9.352], [0.954, 1.108, 10.17], [0.926, 7.568, 10.104], [0.935, 14.031, 10.112], [1.598, 4.33, 10.183], [1.617, 10.803, 10.109], [1.605, 17.294, 10.096], [4.064, 2.715, 11.121], [4.208, 9.2, 11.054], [4.215, 15.576, 11.053], [3.523, 5.948, 11.069], [3.487, 12.391, 11.042], [3.483, 18.883, 11.08], [0.018, 4.681, 11.984], [0.045, 11.158, 11.89], [0.014, 17.519, 11.929], [2.498, 1.365, 12.156], [2.519, 7.954, 11.787], [2.527, 14.317, 11.868], [2.533, 4.044, 12.308], [2.642, 10.476, 12.142], [2.64, 16.834, 12.067], [5.049, 0.674, 12.186], [5.062, 7.298, 12.203], [5.03, 13.664, 12.183], [0.707, 2.704, 12.743], [0.846, 9.307, 12.759], [0.872, 15.582, 12.761], [1.793, 6.138, 12.716], [1.747, 12.435, 12.758], [1.734, 18.717, 12.727], [6.394, 19.617, 14.868], [6.662, 22.214, 14.942], [6.392, 24.798, 14.878], [6.616, 27.502, 14.711], [6.539, 30.402, 14.723], [6.506, 33.373, 14.703], [6.624, 36.299, 14.722], [4.01, 18.09, 14.396], [3.921, 20.84, 14.437], [3.945, 23.559, 14.459], [4.005, 26.298, 14.553], [3.976, 29.102, 14.544], [4.013, 31.906, 14.47], [3.965, 34.717, 14.489], [3.223, 19.436, 16.896], [3.263, 22.187, 16.95], [3.216, 24.949, 16.92], [3.188, 27.736, 16.92], [3.223, 30.526, 16.902], [3.216, 33.324, 16.881], [3.217, 36.101, 16.9], [5.731, 18.055, 17.029], [5.738, 20.823, 17.111], [5.732, 23.577, 17.116], [5.708, 26.349, 17.034], [5.723, 29.102, 16.985], [5.744, 31.915, 16.961], [5.732, 34.722, 16.977], [4.799, 19.427, 19.273], [4.799, 22.202, 19.273], [4.799, 24.977, 19.273], [4.799, 27.752, 19.273], [4.799, 30.527, 19.273], [4.799, 33.302, 19.273], [4.799, 36.077, 19.273], [7.352, 18.04, 19.273], [7.352, 20.815, 19.273], [7.352, 23.59, 19.273], [7.352, 26.365, 19.273], [7.352, 29.14, 19.273], [7.352, 31.914, 19.273], [7.352, 34.689, 19.273], [6.452, 19.427, 21.581], [6.452, 22.202, 21.581], [6.452, 24.977, 21.581], [6.452, 27.752, 21.581], [6.452, 30.527, 21.581], [6.452, 33.302, 21.581], [6.452, 36.077, 21.581], [3.898, 18.04, 21.581], [3.898, 20.815, 21.581], [3.898, 23.59, 21.581], [3.898, 26.365, 21.581], [3.898, 29.14, 21.581], [3.898, 31.914, 21.581], [3.898, 34.689, 21.581]]}, "notes_on_the_results": {"warnings": ["By PET-MAD's energies of known phases, these two would react, by 0.29 eV an atom. This is their contact before any new phase has grown."]}, "run_times": ["search of a film's placings with PET-MAD (128 atoms): 60 s on 16 vCPUs (Intel Xeon).", "r²SCAN+rVV10 relaxation of a slab, 5 runs (56 to 128 atoms): 66 to 580 s each on 16 vCPUs (Intel Xeon)."]}